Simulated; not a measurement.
{"formula": "ZnNiF6", "space_group": "R-3", "property": "lattice thermal conductivity", "of": {"temperature_K": 600}, "method": {"name": "the phonons' Boltzmann equation with three-phonon, four-phonon and isotope scattering, and wave-like tunnelling between branches, on forces from r²SCAN+U", "program": "The DFT code, phono3py 4.13 and FourPhonon 1.3, with our own scripts for the force constants", "known_error": "In our test of r²SCAN near 300 K on 7 crystals with such strongly damped phonons, it was typically a factor of 1.4 from the measured value, and mostly too low."}, "notes": ["The crystal is taken as perfectly ordered, and any mixing of its elements on one kind of site, as in a solid solution, would usually lower the conductivity, and greatly if their masses differ widely.", "The conductivity is a mean over directions, for the perfect lattice as it is at 0 K, whether or not that survives to this temperature.", "The force constants were fitted to the forces in 170 randomly displaced supercells, with Born charges found by perturbation theory with r²SCAN+U.", "The strongest bonds set the cubic forces' share, which says little of a loosely held atom.", "The carriers' medians are weighted by the heat that each mode carries, and that of the free path needn't be the product of the other two. These medians follow whichever modes still carry the heat, so more scattering can raise them.", "Branches are counted from the lowest at each wavevector.", "The phonons' mesh has 1,089 wavevectors, and a listed mode's share of the heat is that of all its equivalent wavevectors together. The modes nearest Γ also stand for the longer waves that the mesh misses, so their shares, and those of the lowest frequencies, depend on the mesh. The four-phonon rates are sampled at random, so the lifetime and share of a mode that is scattered mostly that way can be far off.", "Tunnelling between branches is in the conductivity, and is left out of the shares of the heat and of the medians.", "Wavevectors q are in the reciprocal axes of the conventional cell.", "The remaining notes are on the crystal's structure and ground state.", "In a compound of low-spin Fe, Co or Ni without moments, the gap in r²SCAN+U can be too wide as well as too narrow."], "caution": "Some of these results are doubtful; see the notes after them.", "values": {"conductivity_W_per_m_K": 3.1, "conductivity_by_axis_W_per_m_K": {"a": 2.8, "b": 2.8, "c": 3.8}, "isotopically_pure_conductivity_W_per_m_K": 3.2, "conductivity_in_100_nm_grains_W_per_m_K": 2.7, "conductivity_by_axis_within_one_100_nm_grain_W_per_m_K": {"a": 2.4, "b": 2.4, "c": 3.2}, "frequency_below_which_heat_is_carried_in_100_nm_grains_cm-1": {"50%": 70, "90%": 155}, "percent_of_heat_by_the_lowest_three_branches_in_100_nm_grains": 86, "lattice_thermal_diffusivity_mm2_per_s": 0.89, "isochoric_heat_capacity_MJ_per_m3_K": 3.52, "heat_carriers": {"median_free_path_nm": 10, "median_speed_km_per_s": 3.2, "median_lifetime_ps": 3.3, "percent_of_heat_capacity_that_carries_half_the_heat": 1.2}, "frequency_below_which_heat_is_carried_cm-1": {"50%": 63, "90%": 137}, "percent_of_heat_by_frequency_cm-1": {"0 to 50": 39, "50 to 100": 45, "100 to 150": 7, "150 to 200": 3, "200 to 250": 1, "250 to 300": 1, "over 300": 4}, "percent_of_heat_by_branch": {"1": 41, "2": 33, "3": 15, "4": 1, "5": 2, "6": 2, "7 to 24": 7}, "modes_that_carry_the_most_heat": [{"branch": 1, "at": "q = (1/11, 0, 0)", "equivalent_wavevectors": 6, "frequency_cm-1": 19, "speed_km_per_s": 3.9, "lifetime_ps": 31, "percent_of_heat": 7.0}, {"branch": 2, "at": "q = (1/11, 0, 0)", "equivalent_wavevectors": 6, "frequency_cm-1": 24, "speed_km_per_s": 4.7, "lifetime_ps": 15, "percent_of_heat": 4.9}, {"branch": 3, "at": "q = (1/11, 0, 0)", "equivalent_wavevectors": 6, "frequency_cm-1": 33, "speed_km_per_s": 5.3, "lifetime_ps": 6.4, "percent_of_heat": 2.8}, {"branch": 2, "at": "q = (0, 1/11, 1/3)", "equivalent_wavevectors": 6, "frequency_cm-1": 31, "speed_km_per_s": 3.7, "lifetime_ps": 11, "percent_of_heat": 2.3}, {"branch": 1, "at": "q = (0, 1/11, 1/3)", "equivalent_wavevectors": 6, "frequency_cm-1": 26, "speed_km_per_s": 2.5, "lifetime_ps": 20, "percent_of_heat": 1.9}, {"branch": 1, "at": "q = (1/11, 0, 1/3)", "equivalent_wavevectors": 6, "frequency_cm-1": 25, "speed_km_per_s": 2.2, "lifetime_ps": 24, "percent_of_heat": 1.9}, {"branch": 3, "at": "q = (0, 0, 1/3)", "equivalent_wavevectors": 2, "frequency_cm-1": 45, "speed_km_per_s": 5.1, "lifetime_ps": 9.6, "percent_of_heat": 1.7}, {"branch": 1, "at": "q = (1/11, 1/11, 0)", "equivalent_wavevectors": 6, "frequency_cm-1": 28, "speed_km_per_s": 2.6, "lifetime_ps": 18, "percent_of_heat": 1.4}], "heat_capacity_weighted_anharmonic_linewidth_percent_of_frequency": 5.8, "cubic_forces_at_classical_thermal_displacements_percent_of_harmonic": 24, "four_phonon_percent_of_heat_carrying_phonons_scattering": 17, "tunnelling_percent_of_conductivity": 14}, "structure": {"cell": {"a": 4.839, "c": 13.084}, "sites": [["Zn", "3a", 0, 0, 0], ["Ni", "3b", 0, 0, 0.5], ["F", "18f", 0.0175, 0.3087, 0.5788]], "relaxed_in": "r²SCAN+U (U = 2.4 eV on Ni)", "starting_structure": "a calculated one from the Materials Project"}, "ground_state": {"method": "r²SCAN+U", "program": "dft", "energy_above_hull_meV_per_atom": 0, "magnetic_order": "none"}, "notes_on_the_results": {"notes": ["The conductivity would be 19% higher without four-phonon scattering, and 1% higher in the relaxation-time approximation.", "Our own correction for the longest sound waves, which phono3py's mesh samples poorly, gives 10% of the conductivity.", "The grains' walls are taken to scatter every phonon. The conductivity in grains includes 0.44 W/(m K) of tunnelling, which was calculated again with the walls' scattering added to the modes' widths. The values by axis within one grain include tunnelling.", "Tunnelling isn't calculated again for the mean values without four-phonon scattering and with one isotope of each element, but is held at 0.44 W/(m K).", "By the fitted force constants, the lowest optical mode at Γ is 148 cm⁻¹, with 100% of its kinetic energy on F; and the lowest mode of the waves that double the cell, at q = (0, 1/2, 1), is 78 cm⁻¹, moving the atoms mostly perpendicular to c, with 41% of its kinetic energy on F, 35% on Zn and 24% on Ni. A mode can be low because its atoms are heavy, so these shares needn't show which atom is held most loosely.", "At 600 K its phonons are strongly damped. Heat then also shifts their frequencies, which is left out, and can change the value by a third or more.", "A separate calculation of its harmonic spectrum, by frozen waves, found no imaginary mode at its own wavevectors."]}, "run_times": {"this_property": ["Drawing of randomly displaced supercells: 2 s on 4 vCPUs (Intel Xeon).", "r²SCAN+U single point, 174 runs: from 6 s (24 atoms, 12 k-points) to 21 s (40 atoms, 12 k-points) on 4 vCPUs (AMD EPYC), summing to 36 min.", "r²SCAN+U DFPT permittivity and Born charges with their ground state (8 atoms, 196 k-points, further k-points of its own for the field's response): 15 s on 16 vCPUs (AMD EPYC).", "phono3py and FourPhonon, phonon Boltzmann transport with three-phonon scattering and randomly sampled four-phonon processes, after a fit of force constants to given forces (8 atoms, 1,089 three-phonon q-points): 2.7 min on 16 vCPUs (Intel Xeon).", "Together these used 3.2 vCPU-hours."]}}